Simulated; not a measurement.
{"formula": "NiPd3Pt12", "space_group": "P4/mmm", "property": "electric field gradients and quadrupole couplings", "method": {"name": "r²SCAN", "program": "dft", "known_error": "In our tests on 74 crystals, none a known magnet or with a U, 83 quadrupole couplings lay typically 10% from the measured ones, but small ones can be far off, and in four salts with nearly degenerate d orbitals Fe's Mössbauer splittings were mostly 1.6 to 3 times too large."}, "notes": ["Spin–orbit coupling is left out, which can move the gradients at and beside Pt. In our tests it moved some heavy elements' by next to nothing, and Bi's in Bi₂Se₃ by over half.", "The gradients are those of the magnetic state, whose order, uneven filling of the orbitals or slight distortion can give a site a gradient or an asymmetry that the structure's symmetry forbids.", "The remaining notes are on the crystal's structure and ground state.", "r²SCAN can give a metal moments that are too large, or that the real one lacks, and can choose the wrong order."], "caution": "Some of these results are doubtful; see the notes after them.", "structure": {"cell": {"a": 3.91, "c": 15.65}, "sites": [["Ni", "1a", 0, 0, 0], ["Pd", "1b", 0, 0, 0.5], ["Pd", "2g", 0, 0, 0.2467], ["Pt", "1c", 0.5, 0.5, 0], ["Pt", "1d", 0.5, 0.5, 0.5], ["Pt", "2h", 0.5, 0.5, 0.2468], ["Pt", "4i", 0, 0.5, 0.1192], ["Pt", "4i", 0, 0.5, 0.3738]], "relaxed_in": "r²SCAN", "starting_structure": "a calculated one from the Alexandria database"}, "values": {"sites": null}, "ground_state": {"method": "r²SCAN", "program": "dft", "energy_above_hull_meV_per_atom": 1, "magnetic_order": "ferromagnetic"}, "notes_on_the_results": {"notes": ["The gradients are for atoms at rest. Vzz is the tensor's principal value of largest size, in 10²¹ V/m², and η its asymmetry. A site's number counts its element's sites in the structure's order. None is given as a value, since a gradient at Pt didn't settle.", "At Pt1, Vzz = −2.02 along c and η = 0.", "At Pt2, Vzz = +0.93 along c and η = 0.", "The gradient at Pt3 didn't settle, since its Vzz of about +0.10 changes by 0.06 on a coarser mesh of k-points.", "At Pt4, Vzz = −1.80 at right angles to c and η = 0.28.", "At Pt5, Vzz = +1.22 at right angles to c and η = 0.23. A coarser mesh of k-points changes it by 18%.", "By Löwdin's projections, Pt1's d orbitals hold 8.94 electrons, and dxy + dx²−y² − (dxz + dyz)/2 − dz² is +0.11, with z along the axis of Vzz; Pt4's d orbitals hold 8.95 electrons, and dxy + dx²−y² − (dxz + dyz)/2 − dz² is +0.08, with z along the axis of Vzz; Pt5's d orbitals hold 8.95 electrons, and dxy + dx²−y² − (dxz + dyz)/2 − dz² is +0.07, with z along the axis of Vzz. These counts move charge from anions to cations, so they compare only between sites with like neighbours, and to about 0.03 electron. A positive imbalance makes Vzz more positive, but uneven p orbitals, which aren't counted, often outweigh it.", "Vzz at other sites: Ni +8.95, Pd1 +0.09, Pd2 −1.60. Vzz at Pd1 is unsure, since it changes much with the k-points.", "At another element's site that isn't called unsure, a coarser mesh of k-points may change the gradient by up to a quarter, or by 0.04 × 10²¹ V/m² where it is small."]}, "run_times": {"this_property": ["r²SCAN single point with electric field gradients, 2 runs (16 atoms, spin-polarised, 800 eV cutoff): 91 s (392 k-points) and 5.3 min (768 k-points) on 16 vCPUs.", "r²SCAN single point (16 atoms, 1,152 k-points, spin-polarised): 2.8 min on 16 vCPUs (Intel Xeon).", "Together these used 2.6 vCPU-hours."]}}